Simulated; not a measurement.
{"formula": "Dy2AlGe2", "space_group": "P4/mbm", "property": "plasma frequency and Fermi velocity", "method": {"name": "r²SCAN", "program": "Our DFT code and BoltzTraP2 26.3.1", "known_error": "In our tests on 28 metals, its plasma frequencies missed the measured ones by 13% in the median and were mostly too high, most of all in the magnets Fe and FeSn, at 1.7 and 2.6 times the measured."}, "notes": ["BoltzTraP2 interpolated the bands from 270 irreducible k-points. The sums over the Fermi surface are at 300 K, without spin–orbit coupling. The plasma frequency is Drude's, unscreened. All electrons are taken to have one mean free path λ, which isn't calculated. Correlations that make electrons heavier are left out.", "The remaining notes are on the crystal's structure and ground state.", "Dy is calculated as trivalent, with its 4f electrons held in the core, so their moment and levels are left out. Its PAW file is pslibrary's, regenerated with an added f projector that was set by agreement with VASP."], "values": {"plasma_frequency_eV": 3.21, "rms_fermi_velocity_1e5_m_per_s": 4.94, "resistivity_times_mean_free_path_1e-16_ohm_m2": 25.4, "lowest_plasma_frequency_eV": 2.89, "highest_plasma_frequency_eV": 3.76, "resistivity_times_mean_free_path_along_best_axis_1e-16_ohm_m2": 18.5, "resistivity_times_mean_free_path_along_worst_axis_1e-16_ohm_m2": 31.2}, "structure": {"cell": {"a": 6.943, "c": 4.319}, "sites": [["Dy", "4g", 0.1768, 0.6768, 0], ["Al", "2b", 0, 0, 0.5], ["Ge", "4h", 0.371, 0.871, 0.5]], "relaxed_in": "r²SCAN", "starting_structure": "a measured one from the Crystallography Open Database"}, "ground_state": {"method": "r²SCAN", "program": "our DFT code", "energy_above_hull_meV_per_atom": 18, "magnetic_order_without_4f_moments": "none"}, "notes_on_the_results": {"notes": ["The plasma frequency is 2.89 eV in the ab plane and 3.76 along c, with a root mean square of 3.21. On their own k-mesh, these sums have 0.34 states per eV and atom at the Fermi level.", "The resistivity times λ is 31.2 × 10⁻¹⁶ Ω m² in the ab plane and 18.5 along c, with a harmonic mean of 25.4."]}, "run_times": {"this_property": ["Our DFT code, r²SCAN single point with band energies (10 atoms, 216 k-points, bands at 48 k-points): 17 s on 4 vCPUs (AMD EPYC).", "Our DFT code, r²SCAN single point with band energies, 4 runs (10 atoms, 216 k-points): from 12 s (bands at 320 k-points) to 31 s (bands at 270 k-points) on 16 vCPUs, summing to 72 s.", "BoltzTraP2, band interpolation and Boltzmann transport, 3 runs (10 atoms, 5 bands): from 5 s (48 irreducible k-points) to 6 s (270 irreducible k-points) on 4 vCPUs (AMD EPYC), summing to 16 s.", "Together these used 21 vCPU-minutes."]}}